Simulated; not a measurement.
{"material": "CoSi on InP(001)", "family": "semiconductors under one contact", "design": {"semiconductor": "InP", "face": "(001)", "contact": "CoSi"}, "name": "CoSi on InP(001)", "semiconductor": "InP", "semiconductor_face": "(001)", "contact": "CoSi", "contact_structure": "FeSi type", "contact_space_group": "P2_13", "spin": "none, so any magnetic order is left out", "terminating_element": null, "segregated_element": null, "method": "Periodic cells of alternating semiconductor and contact, each with two interfaces and its own orientation of the contact, which takes the strain. The learned potential PET-MAD chose each cell's endings and arrangement. Our DFT code then relaxed all but the semiconductor's middle in r²SCAN (PAW, 480 eV). A barrier joins r²SCAN's Fermi level to the bulk's HSE06 band edges through the electrostatic potential in that middle, with spin–orbit coupling in the valence edge. It and the interface energy are means of the cell's two interfaces. The interface energy is against the bulk semiconductor and the strained contact, whose strain energy is the learned potential's, at the chemical potentials given, which are in the middle of any range that is left free, and against the pure element for any added atoms. That with no reservoir has each cell at the potentials that favour it least, of those that the two crystals allow. A relaxation has settled once its forces are under 0.12 eV/Å and the next step promises under 0.03 eV, or once they are under 0.35 eV/Å and two steps have gained under 0.03 eV.", "check_against_measurements": {"summary": "The calculated electron barriers were compared with 84 published values, for cleanly laid metals and a few silicides on 16 semiconductors, and their difference between two semiconductors under one contact was 0.42 eV off (root mean square), or 0.38 eV without two partly finished cases. Diamond, SiC, GaN and ZnO were then set aside, as their barriers had been 0.6 to 1.2 eV off in separate checks of changing the contact, and on the other eleven it was 0.30 eV off, against 0.58 eV for predicting none, with barriers that were 0.16 eV too low on average, and nearly 0.4 eV on ZnS, ZnTe and CdTe. The difference between two contacts on one III–V crystal was worse than predicting none, and so was that between two nitrides or other such compounds on Si or Ge. On Ge, counting a later comparison, six of the seven contacts that were calculated under 0.35 eV measure 0.49 to 0.60. The ordered alloys, InAs, GaSb, AlSb, AlP, BP, BAs, BeTe, CdSe, the polar faces of CdS, compound contacts on any of these but Si and Ge, hole barriers, interface energies and the effect of changing the face are unchecked.", "properties": {"electron barrier": {"bar": "missed, with an error in a change of 0.42 eV, against a bar of 0.40 and 1.50 for predicting no change, once two partly finished cases are counted", "least_change_taken_as_resolved": "0.45 eV"}}, "failed": {"a barrier's change between two contacts on one III–V crystal": "an error in a change of 0.22 eV, against a bar of 0.40 and 0.17 for predicting no change", "a barrier's change between two nitrides or other such compounds on Si or Ge": "an error in a change of 0.36 eV, against a bar of 0.40 and 0.26 for predicting no change"}}, "notes": ["with one cell, the barrier is that of the arrangement found, and another search could give a different one", "every interface is clean and at 0 K; the search lets the outer 3 to 4 Å of each crystal mix, which for a reactive metal can take up most or all of the contact, as that may be only 11 Å thick", "the search is short and can miss the lowest arrangement, and the barriers have no image lowering or band bending", "the k-mesh is shifted to leave out the zone's centre, so states at a band's very edge aren't sampled; a negative barrier means that the Fermi level lies in the band, and its size is rough", "VASP supplied the band edges' small steps from the k-mesh to the true extrema, and the spin–orbit shift"], "caution": "Some of these results are doubtful; see the notes after them.", "electron_barrier_eV": 0.35, "hole_barrier_eV": 0.99, "hse06_band_gap_eV": 1.34, "interface_energy_J_per_m2": 1.4, "interface_energy_with_no_reservoir_J_per_m2": 1.95, "values_are": "means over the cells", "cells_without_a_result": 0, "barrier_standard_error_eV": 0.14, "barrier_standard_error_is": "from the 0.14 eV by which such a contact's cells usually scatter", "chemical_potentials_against_the_elements_eV": {"In": -0.38, "P": -0.38, "Co": -0.49, "Si": -0.49}, "cells": [{"contact_face": "(110)", "contact_strains_percent": [1.0, -4.8], "area_angstrom2": 104.6, "formula": "Co77In48P55Si68", "electron_barrier_eV": 0.35, "hole_barrier_eV": 0.99, "interface_energy_J_per_m2": 1.4, "rough_electron_barriers_at_the_semiconductors_upper_and_lower_faces_from_the_field_in_its_middle_eV": [0.44, 0.25], "k_mesh": [4, 2, 1], "largest_force_eV_per_angstrom": 0.066, "relaxation_settled": true, "thickest_mixed_layer_angstrom": 0.0, "contact_atoms": 145, "contact_atoms_over_3.6_angstrom_from_the_semiconductors": 94, "structure_from_the_learned_potential": {"lattice_angstrom": [[8.349, 0.0, 0.0], [0.0, 12.523, 0.0], [3.9, -1.764, 39.082]], "species": ["Co", "Co", "Co", "Co", "Co", "Co", "Co", "Co", "Si", "Si", "Si", "Si", "Si", "Si", "Si", "Si", "Si", "Si", "Si", "Si", "Co", "Co", "Co", "Si", "Si", "Si", "Co", "Si", "Co", "Co", "Co", "Co", "Co", "Co", "Co", "Co", "Co", "P", "P", "P", "P", "P", "P", "P", "In", "In", "In", "In", "In", "In", "P", "P", "P", "P", "P", "P", "In", "In", "In", "In", "In", "In", "P", "P", "P", "P", "P", "P", "In", "In", "In", "In", "In", "In", "P", "P", "P", "P", "P", "P", "In", "In", "In", "In", "In", "In", "P", "P", "P", "P", "P", "P", "In", "In", "In", "In", "In", "In", "P", "P", "P", "P", "P", "P", "In", "In", "In", "In", "In", "In", "P", "P", "P", "P", "P", "P", "In", "In", "In", "In", "In", "In", "P", "P", "P", "P", "P", "P", "In", "In", "In", "In", "In", "In", "P", "P", "P", "P", "P", "P", "Co", "Co", "Si", "Si", "Co", "Si", "Co", "Si", "Co", "Co", "Co", "Co", "Co", "Co", "Co", "Co", "Si", "Si", "Co", "Si", "Co", "Si", "Co", "Co", "Si", "Si", "Si", "Si", "Si", "Si", "Si", "Si", "Co", "Co", "Si", "Si", "Si", "Si", "Co", "Co", "Co", "Co", "Co", "Co", "Co", "Co", "Co", "Co", "Co", "Co", "Co", "Co", "Si", "Si", "Si", "Si", "Si", "Si", "Si", "Si", "Si", "Si", "Si", "Si", "Si", "Si", "Si", "Si", "Co", "Co", "Co", "Co", "Co", "Co", "Co", "Co", "Co", "Co", "Co", "Co", "Co", "Co", "Co", "Co", "Si", "Si", "Si", "Si", "Si", "Si", "Si", "Si", "Si", "Si", "Si", "Si", "Si", "Si", "Si", "Si", "Co", "Co", "Co", "Co", "Co", "Co", "Co", "Co"], "cartesian_positions_angstrom": [[6.76, 11.068, -16.024], [2.585, 11.067, -16.011], [2.611, 4.806, -15.993], [6.779, 4.819, -15.957], [1.691, 1.02, -15.37], [1.74, 7.254, -15.372], [5.87, 1.017, -15.367], [5.886, 7.253, -15.36], [4.624, 11.673, -15.348], [0.456, 11.666, -15.332], [0.483, 5.394, -15.276], [4.65, 5.382, -15.218], [8.021, 7.903, -14.798], [7.988, 1.686, -14.772], [3.807, 1.688, -14.771], [3.841, 7.92, -14.763], [5.959, 9.484, -14.446], [1.757, 9.501, -14.347], [1.733, 3.277, -14.292], [5.916, 3.291, -14.294], [8.005, 10.176, -13.797], [3.804, 3.86, -13.77], [3.793, 10.216, -13.772], [6.703, 12.101, -13.761], [2.502, 12.077, -13.728], [2.627, 5.776, -13.69], [7.995, 3.956, -13.647], [6.707, 5.809, -13.629], [0.574, 6.427, -13.149], [0.445, 0.121, -13.153], [4.638, 0.165, -13.14], [6.812, 7.992, -12.951], [4.687, 6.449, -12.956], [6.723, 1.726, -12.93], [2.509, 1.699, -12.92], [2.612, 7.997, -12.902], [5.865, 10.411, -12.352], [0.508, 8.592, -12.338], [4.669, 8.546, -12.328], [4.555, 2.333, -12.281], [0.393, 2.236, -12.235], [8.074, 11.075, -11.791], [3.943, 11.208, -11.753], [8.215, 5.044, -11.689], [2.412, 6.288, -10.753], [5.905, 5.997, -10.63], [6.383, 2.04, -10.35], [2.283, 2.124, -10.345], [1.906, 10.468, -10.261], [6.196, 10.384, -9.873], [2.201, 4.285, -9.016], [2.111, 8.27, -8.962], [6.272, 8.087, -8.881], [6.244, 4.112, -8.875], [2.021, 0.076, -8.805], [6.217, 0.073, -8.701], [4.086, 12.53, -7.302], [4.18, 4.163, -7.382], [4.17, 8.296, -7.416], [-0.014, 12.58, -7.273], [0.061, 4.232, -7.505], [0.031, 8.288, -7.427], [4.158, 2.1, -5.881], [4.172, 6.242, -5.903], [4.171, 10.392, -5.924], [0.011, 2.184, -5.915], [0.017, 6.241, -5.919], [0.003, 10.406, -5.938], [6.262, 10.436, -4.428], [6.262, 2.087, -4.428], [6.262, 6.262, -4.428], [2.087, 10.436, -4.428], [2.087, 2.087, -4.428], [2.087, 6.262, -4.428], [6.262, 0.0, -2.952], [6.262, 4.174, -2.952], [6.262, 8.349, -2.952], [2.087, 0.0, -2.952], [2.087, 4.174, -2.952], [2.087, 8.349, -2.952], [0.0, 8.349, -1.476], [0.0, 12.524, -1.476], [0.0, 4.174, -1.476], [4.174, 8.349, -1.476], [4.174, 12.524, -1.476], [4.174, 4.174, -1.476], [0.0, 10.436, 0.0], [0.0, 2.087, 0.0], [0.0, 6.262, 0.0], [4.174, 10.436, 0.0], [4.174, 2.087, 0.0], [4.174, 6.262, 0.0], [2.087, 6.262, 1.476], [2.087, 10.436, 1.476], [2.087, 2.087, 1.476], [6.262, 6.262, 1.476], [6.262, 10.436, 1.476], [6.262, 2.087, 1.476], [2.087, 8.349, 2.952], [2.087, 0.0, 2.952], [2.087, 4.174, 2.952], [6.262, 8.349, 2.952], [6.262, 0.0, 2.952], [6.262, 4.174, 2.952], [4.174, 4.174, 4.428], [4.174, 8.349, 4.428], [4.174, 12.524, 4.428], [0.0, 4.174, 4.428], [0.0, 8.349, 4.428], [0.0, 0.0, 4.428], [4.171, 6.229, 5.917], [4.184, 10.448, 5.912], [4.174, 2.11, 5.918], [-0.005, 6.234, 5.872], [0.008, 10.446, 5.915], [0.004, 2.107, 5.925], [6.254, 2.179, 7.403], [6.289, 6.158, 7.356], [6.267, 10.455, 7.389], [2.096, 2.175, 7.411], [2.047, 6.142, 7.355], [2.1, 10.492, 7.385], [2.114, 8.295, 8.693], [6.239, 8.28, 8.744], [6.211, 0.066, 8.824], [2.031, 0.084, 8.863], [6.289, 4.188, 9.016], [2.09, 4.174, 9.04], [0.015, 8.27, 10.101], [4.134, 7.667, 10.167], [8.234, 0.306, 10.352], [4.106, 0.131, 10.35], [4.22, 4.738, 10.587], [0.022, 3.983, 10.621], [4.506, 10.284, 11.387], [0.34, 10.49, 11.4], [5.643, 1.394, 12.249], [1.525, 1.4, 12.273], [1.558, 7.63, 12.286], [5.762, 7.67, 12.33], [7.692, 2.11, 12.596], [3.526, 2.112, 12.704], [6.381, 10.383, 12.713], [2.214, 10.39, 12.721], [3.535, 8.54, 12.724], [2.309, 4.046, 12.741], [7.72, 8.528, 12.754], [6.461, 4.05, 12.759], [0.245, 4.557, 13.362], [4.418, 4.56, 13.38], [4.335, 10.85, 13.567], [0.158, 10.85, 13.581], [6.444, 12.465, 13.678], [2.33, 6.185, 13.665], [6.508, 6.184, 13.669], [2.272, 12.461, 13.702], [0.209, 6.712, 14.239], [4.381, 6.713, 14.242], [5.625, 2.36, 14.276], [0.149, 0.473, 14.294], [1.431, 2.349, 14.285], [4.332, 0.472, 14.3], [1.46, 8.615, 14.314], [5.634, 8.618, 14.334], [7.742, 3.044, 14.855], [3.569, 3.038, 14.867], [3.571, 9.283, 14.955], [7.751, 9.28, 14.964], [1.485, 4.597, 15.249], [5.66, 4.602, 15.259], [5.663, 10.871, 15.33], [1.488, 10.871, 15.337], [7.717, 5.257, 15.864], [3.537, 5.257, 15.865], [6.44, 0.886, 15.876], [2.281, 7.128, 15.871], [2.263, 0.883, 15.886], [6.457, 7.126, 15.879], [3.518, 11.532, 15.932], [7.688, 11.534, 15.933], [4.396, 1.477, 16.546], [4.406, 7.72, 16.546], [0.22, 1.479, 16.546], [0.233, 7.719, 16.546], [6.485, 3.04, 16.762], [6.477, 9.285, 16.814], [2.31, 3.039, 16.764], [2.302, 9.285, 16.809], [5.615, 5.495, 17.441], [5.612, 11.768, 17.486], [1.441, 5.495, 17.44], [1.438, 11.768, 17.487], [4.357, 3.622, 17.449], [4.356, 9.881, 17.48], [0.183, 3.623, 17.448], [0.181, 9.882, 17.482], [7.739, 12.452, 18.062], [7.741, 6.167, 18.035], [3.566, 12.451, 18.063], [3.566, 6.167, 18.034], [5.651, 1.469, 18.435], [5.649, 7.715, 18.438], [1.476, 1.468, 18.435], [1.475, 7.715, 18.435], [6.447, 4.011, 19.006], [6.445, 10.274, 19.03], [2.273, 4.012, 19.007], [2.271, 10.274, 19.03], [7.701, 2.138, 19.029], [7.699, 8.388, 19.033], [3.527, 2.138, 19.032], [3.525, 8.387, 19.031], [4.394, 10.868, 19.697], [4.4, 4.597, 19.685], [0.218, 10.869, 19.697], [0.225, 4.597, 19.686], [6.482, 12.438, 19.942], [6.485, 6.162, 19.922], [2.309, 12.438, 19.941], [2.31, 6.162, 19.921], [5.614, 2.378, 20.604], [5.612, 8.631, 20.602], [1.447, 2.379, 20.601], [1.436, 8.633, 20.594], [4.357, 0.505, 20.617], [4.361, 6.75, 20.599], [0.182, 0.506, 20.619], [0.183, 6.749, 20.6], [7.736, 9.31, 21.188], [7.747, 3.048, 21.202], [3.564, 9.309, 21.186], [3.565, 3.05, 21.207], [5.645, 10.857, 21.576], [5.66, 4.581, 21.576], [1.471, 10.862, 21.572], [1.477, 4.578, 21.584], [6.445, 0.9, 22.181], [6.445, 7.141, 22.163], [2.275, 0.906, 22.184], [2.274, 7.141, 22.14], [7.69, 11.533, 22.155], [7.707, 5.263, 22.162], [3.517, 11.537, 22.152], [3.529, 5.26, 22.151], [4.398, 7.733, 22.832], [4.395, 1.489, 22.872], [0.219, 7.734, 22.82], [0.231, 1.483, 22.838]]}, "structure_relaxed_in_r2scan": {"lattice_angstrom": [[8.349, 0.0, 0.0], [0.0, 12.523, 0.0], [3.922, -1.767, 39.094]], "species": ["Co", "Co", "Co", "Co", "Co", "Co", "Co", "Co", "Si", "Si", "Si", "Si", "Si", "Si", "Si", "Si", "Si", "Si", "Si", "Si", "Co", "Co", "Co", "Si", "Si", "Si", "Co", "Si", "Co", "Co", "Co", "Co", "Co", "Co", "Co", "Co", "Co", "P", "P", "P", "P", "P", "P", "P", "In", "In", "In", "In", "In", "In", "P", "P", "P", "P", "P", "P", "In", "In", "In", "In", "In", "In", "P", "P", "P", "P", "P", "P", "In", "In", "In", "In", "In", "In", "P", "P", "P", "P", "P", "P", "In", "In", "In", "In", "In", "In", "P", "P", "P", "P", "P", "P", "In", "In", "In", "In", "In", "In", "P", "P", "P", "P", "P", "P", "In", "In", "In", "In", "In", "In", "P", "P", "P", "P", "P", "P", "In", "In", "In", "In", "In", "In", "P", "P", "P", "P", "P", "P", "In", "In", "In", "In", "In", "In", "P", "P", "P", "P", "P", "P", "Co", "Co", "Si", "Si", "Co", "Si", "Co", "Si", "Co", "Co", "Co", "Co", "Co", "Co", "Co", "Co", "Si", "Si", "Co", "Si", "Co", "Si", "Co", "Co", "Si", "Si", "Si", "Si", "Si", "Si", "Si", "Si", "Co", "Co", "Si", "Si", "Si", "Si", "Co", "Co", "Co", "Co", "Co", "Co", "Co", "Co", "Co", "Co", "Co", "Co", "Co", "Co", "Si", "Si", "Si", "Si", "Si", "Si", "Si", "Si", "Si", "Si", "Si", "Si", "Si", "Si", "Si", "Si", "Co", "Co", "Co", "Co", "Co", "Co", "Co", "Co", "Co", "Co", "Co", "Co", "Co", "Co", "Co", "Co", "Si", "Si", "Si", "Si", "Si", "Si", "Si", "Si", "Si", "Si", "Si", "Si", "Si", "Si", "Si", "Si", "Co", "Co", "Co", "Co", "Co", "Co", "Co", "Co"], "cartesian_positions_angstrom": [[6.742, 11.071, -15.993], [2.561, 11.068, -15.994], [2.6, 4.809, -15.99], [6.761, 4.814, -15.976], [1.678, 1.029, -15.358], [1.727, 7.259, -15.342], [5.85, 1.02, -15.351], [5.884, 7.274, -15.363], [4.602, 11.67, -15.344], [0.438, 11.665, -15.331], [0.47, 5.401, -15.32], [4.644, 5.387, -15.252], [8.017, 7.903, -14.791], [7.968, 1.688, -14.78], [3.788, 1.701, -14.77], [3.834, 7.923, -14.769], [5.943, 9.493, -14.436], [1.731, 9.491, -14.341], [1.721, 3.269, -14.332], [5.888, 3.281, -14.319], [8.0, 10.176, -13.754], [3.791, 3.862, -13.772], [3.768, 10.211, -13.746], [6.674, 12.116, -13.733], [2.488, 12.1, -13.733], [2.616, 5.773, -13.685], [7.956, 3.961, -13.738], [6.698, 5.822, -13.645], [0.578, 6.371, -13.088], [0.432, 0.137, -13.146], [4.601, 0.194, -13.112], [6.81, 8.002, -12.947], [4.68, 6.454, -13.0], [6.718, 1.757, -12.906], [2.463, 1.729, -12.898], [2.608, 7.998, -12.888], [5.842, 10.427, -12.321], [0.495, 8.564, -12.3], [4.66, 8.548, -12.338], [4.528, 2.334, -12.254], [0.38, 2.368, -12.266], [8.05, 11.116, -11.787], [3.928, 11.224, -11.741], [8.203, 4.831, -11.721], [2.43, 6.329, -10.792], [5.901, 5.982, -10.69], [6.385, 2.047, -10.344], [2.407, 2.11, -10.344], [1.881, 10.443, -10.272], [6.216, 10.345, -9.866], [2.208, 4.3, -9.05], [2.122, 8.267, -8.952], [6.291, 8.058, -8.878], [6.246, 4.134, -8.87], [2.025, 0.067, -8.822], [6.226, 0.057, -8.72], [4.09, 12.53, -7.312], [4.176, 4.167, -7.392], [4.188, 8.297, -7.412], [-0.007, 12.586, -7.276], [0.075, 4.225, -7.525], [0.045, 8.279, -7.416], [4.157, 2.104, -5.883], [4.172, 6.241, -5.898], [4.173, 10.396, -5.919], [0.012, 2.189, -5.909], [0.019, 6.227, -5.914], [0.004, 10.406, -5.932], [6.262, 10.436, -4.428], [6.262, 2.087, -4.428], [6.262, 6.262, -4.428], [2.087, 10.436, -4.428], [2.087, 2.087, -4.428], [2.087, 6.262, -4.428], [6.262, 0.0, -2.952], [6.262, 4.174, -2.952], [6.262, 8.349, -2.952], [2.087, 0.0, -2.952], [2.087, 4.174, -2.952], [2.087, 8.349, -2.952], [0.0, 8.349, -1.476], [0.0, 12.524, -1.476], [0.0, 4.174, -1.476], [4.174, 8.349, -1.476], [4.174, 12.524, -1.476], [4.174, 4.174, -1.476], [0.0, 10.436, 0.0], [0.0, 2.087, 0.0], [0.0, 6.262, 0.0], [4.174, 10.436, 0.0], [4.174, 2.087, 0.0], [4.174, 6.262, 0.0], [2.087, 6.262, 1.476], [2.087, 10.436, 1.476], [2.087, 2.087, 1.476], [6.262, 6.262, 1.476], [6.262, 10.436, 1.476], [6.262, 2.087, 1.476], [2.087, 8.349, 2.952], [2.087, 0.0, 2.952], [2.087, 4.174, 2.952], [6.262, 8.349, 2.952], [6.262, 0.0, 2.952], [6.262, 4.174, 2.952], [4.174, 4.174, 4.428], [4.174, 8.349, 4.428], [4.174, 12.524, 4.428], [0.0, 4.174, 4.428], [0.0, 8.349, 4.428], [0.0, 0.0, 4.428], [4.149, 6.23, 5.913], [4.153, 10.45, 5.91], [4.179, 2.109, 5.92], [-0.02, 6.237, 5.873], [-0.012, 10.447, 5.912], [0.004, 2.105, 5.922], [6.263, 2.181, 7.419], [6.268, 6.162, 7.361], [6.241, 10.465, 7.386], [2.098, 2.159, 7.417], [2.03, 6.133, 7.372], [2.073, 10.496, 7.403], [2.051, 8.295, 8.704], [6.137, 8.294, 8.736], [6.171, 0.066, 8.838], [1.986, 0.085, 8.892], [6.317, 4.196, 9.031], [2.118, 4.155, 9.048], [-0.079, 8.278, 10.064], [4.058, 7.616, 10.172], [8.171, 0.294, 10.399], [4.065, 0.104, 10.372], [4.248, 4.765, 10.567], [0.054, 3.957, 10.62], [4.542, 10.265, 11.394], [0.379, 10.462, 11.385], [5.665, 1.408, 12.245], [1.555, 1.414, 12.278], [1.601, 7.646, 12.273], [5.816, 7.664, 12.303], [7.718, 2.113, 12.545], [3.56, 2.113, 12.701], [6.393, 10.38, 12.735], [2.218, 10.402, 12.727], [3.57, 8.577, 12.669], [2.349, 4.047, 12.761], [7.772, 8.543, 12.678], [6.501, 4.044, 12.778], [0.28, 4.542, 13.34], [4.451, 4.558, 13.351], [4.356, 10.867, 13.57], [0.169, 10.873, 13.576], [6.445, 12.476, 13.662], [2.332, 6.177, 13.632], [6.518, 6.174, 13.638], [2.277, 12.472, 13.686], [0.215, 6.713, 14.223], [4.384, 6.719, 14.219], [5.644, 2.373, 14.268], [0.147, 0.494, 14.288], [1.45, 2.366, 14.276], [4.334, 0.487, 14.306], [1.472, 8.611, 14.296], [5.651, 8.61, 14.304], [7.756, 3.037, 14.864], [3.587, 3.033, 14.878], [3.583, 9.274, 14.935], [7.76, 9.27, 14.937], [1.487, 4.587, 15.264], [5.661, 4.592, 15.269], [5.678, 10.857, 15.326], [1.5, 10.86, 15.325], [7.723, 5.248, 15.851], [3.546, 5.25, 15.847], [6.442, 0.886, 15.877], [2.282, 7.126, 15.861], [2.266, 0.884, 15.887], [6.459, 7.125, 15.866], [3.527, 11.521, 15.926], [7.698, 11.527, 15.924], [4.396, 1.468, 16.535], [4.405, 7.716, 16.528], [0.22, 1.47, 16.536], [0.232, 7.714, 16.53], [6.487, 3.037, 16.78], [6.48, 9.285, 16.811], [2.314, 3.038, 16.785], [2.303, 9.284, 16.806], [5.626, 5.499, 17.434], [5.624, 11.772, 17.48], [1.453, 5.5, 17.433], [1.449, 11.771, 17.479], [4.363, 3.616, 17.454], [4.36, 9.876, 17.476], [0.188, 3.616, 17.45], [0.185, 9.877, 17.478], [7.748, 12.443, 18.062], [7.749, 6.164, 18.032], [3.574, 12.441, 18.063], [3.574, 6.164, 18.031], [5.658, 1.468, 18.437], [5.657, 7.717, 18.432], [1.484, 1.468, 18.437], [1.481, 7.716, 18.433], [6.452, 4.011, 19.012], [6.448, 10.271, 19.031], [2.277, 4.01, 19.011], [2.273, 10.272, 19.032], [7.712, 2.127, 19.034], [7.711, 8.38, 19.032], [3.539, 2.125, 19.035], [3.534, 8.38, 19.028], [4.394, 10.858, 19.697], [4.403, 4.596, 19.683], [0.22, 10.862, 19.698], [0.227, 4.596, 19.684], [6.483, 12.432, 19.95], [6.488, 6.164, 19.932], [2.308, 12.433, 19.951], [2.313, 6.162, 19.932], [5.625, 2.382, 20.608], [5.62, 8.638, 20.602], [1.454, 2.386, 20.605], [1.446, 8.639, 20.606], [4.361, 0.497, 20.613], [4.366, 6.75, 20.6], [0.186, 0.499, 20.616], [0.188, 6.748, 20.602], [7.737, 9.303, 21.195], [7.752, 3.045, 21.201], [3.567, 9.3, 21.196], [3.571, 3.047, 21.2], [5.654, 10.852, 21.584], [5.671, 4.587, 21.584], [1.48, 10.857, 21.584], [1.489, 4.586, 21.589], [6.445, 0.898, 22.177], [6.448, 7.144, 22.17], [2.27, 0.899, 22.18], [2.279, 7.145, 22.152], [7.699, 11.527, 22.172], [7.717, 5.259, 22.177], [3.528, 11.528, 22.172], [3.549, 5.257, 22.165], [4.4, 7.731, 22.838], [4.394, 1.485, 22.858], [0.218, 7.736, 22.829], [0.227, 1.478, 22.834]]}}], "notes_on_the_results": {"notes": ["in cell 1 the two interfaces together are rich in the semiconductor's anions, as the search could choose among a face's endings and add atoms; a real contact with fewer to draw on could have another barrier", "the search could add or remove atoms at the chemical potentials given, as if from a reservoir, and the interface energy includes what that gained; had the two crystals been their only source, with pure elements left over, the same cells would give 1.95 J/m², or less if those elements reacted in turn"]}, "run_times": ["structure search with the learned potential PET-MAD, 4 runs (178 to 248 atoms): 1,059 to 1,695 s each on 16 vCPUs (AMD EPYC).", "r²SCAN relaxation in our DFT code (248 atoms): 343 s on 60 vCPUs (AMD EPYC).", "r²SCAN single point in our DFT code (248 atoms): 701 s on 60 vCPUs (AMD EPYC)."]}